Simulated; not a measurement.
{"formula": "GaCrRuO6", "space_group": "P4_2nm", "property": "altermagnetism and spin splitting", "method": {"name": "r²SCAN+U (U = 1 eV on Cr)", "program": "dft", "known_error": "Its classing of a given order agreed with a second analysis for all 137 antiferromagnets in our tests, so it is as sure as the calculated order and structure."}, "notes": ["In the calculated order, spins are parallel out to 2.98 Å, and opposed in half of the Cr–Ru pairs at 3.51 Å and in all of the Cr–Cr pairs at 4.50 Å. The real crystal's pattern can be another.", "The remaining notes are on the crystal's structure and ground state.", "r²SCAN+U can choose the wrong magnetic order, or give one to a crystal that really has none."], "caution": "The crystal's structure or ground state is in some doubt; see the notes after the results.", "values": {"is_altermagnet": false, "largest_spin_moment_within_a_sphere_μB": 1.83, "best_other_order_less_best_altermagnet_meV_per_magnetic_atom": -44}, "structure": {"cell": {"a": 4.501, "c": 8.895}, "sites": [["Ga", "2a", 0, 0, 0], ["Cr", "2a", 0, 0, 0.3296], ["Ru", "2a", 0, 0, 0.6643], ["O", "4c", 0.1936, 0.1936, 0.4983], ["O", "4c", 0.2014, 0.2014, 0.8298], ["O", "4c", 0.1962, 0.1962, 0.1686]], "relaxed_in": "r²SCAN+U (U = 1 eV on Cr)", "starting_structure": "a calculated one from the Alexandria database"}, "ground_state": {"method": "r²SCAN+U", "program": "dft", "energy_above_hull_meV_per_atom": 26, "magnetic_order": "antiferromagnetic"}, "notes_on_the_results": {"notes": ["It isn't an altermagnet, since a translation takes one spin's atoms to the other's, which makes the two spins' bands the same at every k-point. Of the orders that were searched, the best altermagnet lies 44 meV per Cr or Ru atom higher. That compares the best order of each sort on the structure and k-points of the search's rougher runs, and so leaves out what each gains by relaxing.", "The remaining notes are on the crystal's structure and ground state.", "The crystal has moments on Ru, which has no U, and in our tests on such compounds the gap in r²SCAN+U was typically a third of HSE06's.", "The ground state leaves out spin–orbit coupling, which is strong on Ru, and can change or remove the moments, and with them the order and any gap."]}}